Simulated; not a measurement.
{"formula": "W2CoRh5", "space_group": "Amm2", "property": "magnetic moments under pressure", "method": {"name": "r²SCAN, from cells of slightly less and more volume with the shape and atoms relaxed, at 0 K", "program": "dft", "known_error": "In our tests of r²SCAN on three strongly magnetic metals, the net moment's fall with pressure was within 12% of the measured one in two of them, but three times too small in YFe₂, and in 29 crystals whose d ln m/d ln V was 1 or more, another meta-GGA found no magnetic order in half, and typically differed by a factor of two in the rest."}, "notes": ["The values leave out spin–orbit coupling.", "The remaining notes are on the crystal's structure and ground state.", "r²SCAN puts the magnetic metals Cr, Fe and Co too low in energy beside many of their compounds, so one that has been made can seem unstable, most of all where that element is among its competing phases.", "r²SCAN can give a metal moments that are too large, or that the real one lacks, and can choose the wrong order."], "structure": {"cell": {"a": 4.322, "b": 5.424, "c": 9.377}, "sites": [["W", "2a", 0, 0, 0], ["W", "2b", 0.5, 0, 0.3376], ["Co", "2a", 0, 0, 0.5007], ["Rh", "2b", 0.5, 0, 0.8317], ["Rh", "4d", 0, 0.25, 0.2524], ["Rh", "4e", 0.5, 0.247, 0.5797]], "relaxed_in": "r²SCAN", "starting_structure": "a calculated one from the Open Quantum Materials Database"}, "values": {"log_moment_slope_with_log_volume": 1.65, "hydrostatic_bulk_modulus_GPa": 293}, "ground_state": {"method": "r²SCAN", "program": "dft", "energy_above_hull_meV_per_atom": 23, "magnetic_order": "ferromagnetic"}, "notes_on_the_results": {"notes": ["With 2% less and more volume (steps of 0.02 in ln V), and the shape and atoms relaxed, in the same magnetic order, the pressure changes by +6.16 and −5.58 GPa, which is a bulk modulus of 293 GPa. Each 1% of volume changes a by 0.30%, b by 0.36% and c by 0.33%.", "The integral of the spin density's size, which is 0.36 μB per atom, changes by −3.38% when squeezed and by +3.22% when stretched, so d ln m/d ln V is 1.65. The net moment changes by −0.042 and +0.039 μB per formula unit."]}, "run_times": {"this_property": ["r²SCAN relaxation in a fixed cell, 6 runs (8 atoms, 864 k-points, spin-polarised): from 28 s (3 steps) to 1.8 min (4 steps) on 16 vCPUs (AMD EPYC), summing to 4.7 min."]}}